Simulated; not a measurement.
{"formula": "Rb2S", "space_group": "P6_3/mmc", "property": "electronic permittivity and Born charges", "method": {"name": "HSE06 perturbation theory, with the ions held, on the structure from r²SCAN+rVV10", "program": "dft", "known_error": "In our tests of HSE06 on 19 crystals without moments, the electronic permittivity was typically 2% from the measured one, and at worst 35% too low."}, "notes": ["The indices and the reflectance, at normal incidence, hold well below the gap and above the vibrations, and the polarisability is by Clausius and Mossotti's relation. A single permittivity is a mean over directions, and the single index and the reflectance follow from the mean electronic permittivity. The principal indices are listed lowest first, and the birefringence is their spread.", "Tensors have x along a and y in the plane of a and b, and a Born tensor is that of the atom at its site's listed position, with a row for each direction of the field. An element's sites are numbered in the structure's order.", "The structure's stability wasn't tested in HSE06.", "The remaining notes are on the crystal's structure and ground state.", "A real form can lie above another if it is made at high pressure or temperature. DFT can also misrank two forms, as r²SCAN puts rutile above anatase, and hcp Co above bcc.", "The gap in r²SCAN+rVV10 is typically 20 to 30% too narrow, by our tests."], "structure": {"cell": {"a": 5.501, "c": 7.243}, "sites": [["Rb", "2a", 0, 0, 0], ["Rb", "2c", "1/3", "2/3", 0.25], ["S", "2d", "1/3", "2/3", 0.75]], "relaxed_in": "r²SCAN+rVV10", "starting_structure": "a calculated one from the Materials Project"}, "values": {"electronic_permittivity": 3.5, "refractive_index": 1.87, "principal_refractive_indices": [1.841, 1.884, 1.884], "birefringence": 0.044, "reflectance_below_the_gap": 0.092, "electronic_polarisability_Å3_per_formula_unit": 10.3, "electronic_permittivity_tensor": [[3.55, 0, 0], [0, 3.55, 0], [0, 0, 3.39]], "born_charges_e": [{"site": "Rb1", "mean": 1.21, "tensor": [[1.3, 0, 0], [0, 1.3, 0], [0, 0, 1.04]]}, {"site": "Rb2", "mean": 1.03, "tensor": [[0.99, 0, 0], [0, 0.99, 0], [0, 0, 1.11]]}, {"site": "S", "mean": -2.24, "tensor": [[-2.29, 0, 0], [0, -2.29, 0], [0, 0, -2.15]]}]}, "ground_state": {"method": "r²SCAN+rVV10", "program": "dft", "energy_above_hull_meV_per_atom": 29, "magnetic_order": "none"}, "notes_on_the_results": {"notes": ["The remaining notes are on the crystal's structure and ground state.", "The crystal lies 29 meV per atom above another structure of this formula, a measured one (COD 9009068) in space group Fm-3m."]}, "run_times": {"this_property": ["HSE06 single point (6 atoms, 48 k-points): 7 s on 16 vCPUs (Intel Xeon).", "HSE06 DFPT permittivity and Born charges with their ground state (6 atoms, 48 k-points, further k-points of its own for the field's response): 38 s on 16 vCPUs (Intel Xeon).", "Together these used 12 vCPU-minutes."]}}